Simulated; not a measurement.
{"formula": "MnNiRhIn", "space_group": "F-43m", "property": "magnetocrystalline anisotropy and orbital moments", "method": {"name": "r²SCAN with spin–orbit coupling, by second variation with a local stand-in for r²SCAN's exchange–correlation kernel in the spins' response", "program": "dft", "known_error": "We haven't tested its orbital moments against measurements."}, "notes": ["Orbital moments are means over a site's atoms, within atomic spheres, in second variation, and positive where parallel to the atom's spin.", "The finest k-mesh has 729 points, with 45 empty bands and a smearing of 0.1 eV.", "The remaining notes are on the crystal's structure and ground state.", "r²SCAN can give a metal moments that are too large, or that the real one lacks, and can choose the wrong order."], "values": {"anisotropy_constant_MJ_per_m3": null, "spin_magnetisation_T": 1.0, "orbital_moments_μB": {"spins along a": {"Mn": 0.013, "Ni": 0.038, "Rh": 0.022}}}, "structure": {"cell": {"a": 6.161}, "sites": [["Mn", "4a", 0, 0, 0], ["Ni", "4c", 0.25, 0.25, 0.25], ["Rh", "4d", 0.75, 0.75, 0.75], ["In", "4b", 0.5, 0.5, 0.5]], "relaxed_in": "r²SCAN", "starting_structure": "a calculated one from the Open Quantum Materials Database"}, "ground_state": {"method": "r²SCAN", "program": "dft", "energy_above_hull_meV_per_atom": 40, "magnetic_order": "ferromagnetic"}, "notes_on_the_results": {"notes": ["Spin–orbit coupling is added to the collinear state by second variation. In r²SCAN the spin moments within atomic spheres are Mn 3.94, Ni 0.70, Rh 0.48 μB.", "The crystal and its order are cubic, so to second order in the coupling no direction is favoured. The fourth-order constant that is left isn't calculated. In a metal it is usually some hundredths of a MJ/m³, but can be much more where an atom has a large orbital moment."]}, "run_times": {"this_property": ["r²SCAN single point with force-theorem magnetic anisotropy (4 atoms, 9×9×9 k-mesh, spin-polarised): 34 s on 4 vCPUs (Intel Xeon)."]}}